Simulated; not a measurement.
{"formula": "Fe2RuZnN", "space_group": "P4/mmm", "property": "plasma frequency and Fermi velocity", "method": {"name": "r²SCAN", "program": "The DFT code and BoltzTraP2 26.3.1", "known_error": "In our tests on 28 metals, its plasma frequencies missed the measured ones by 13% in the median and were mostly too high, most of all in the magnets Fe and FeSn, at 1.7 and 2.6 times the measured."}, "notes": ["BoltzTraP2 interpolated the bands from 405 irreducible k-points. The sums over the Fermi surface are at 300 K, without spin–orbit coupling. The plasma frequency is Drude's, unscreened. All electrons are taken to have one mean free path λ, which isn't calculated. Correlations that make electrons heavier are left out.", "These are the figures of the magnetic order that is given, and can change much with that order.", "The remaining notes are on the crystal's structure and ground state.", "r²SCAN can give a metal moments that are too large, or that the real one lacks, and can choose the wrong order."], "structure": {"cell": {"a": 3.793, "c": 4.023}, "sites": [["Fe", "2e", 0, 0.5, 0.5], ["Ru", "1a", 0, 0, 0], ["Zn", "1c", 0.5, 0.5, 0], ["N", "1b", 0, 0, 0.5]], "relaxed_in": "r²SCAN", "starting_structure": "a calculated one from the Alexandria database"}, "values": {"plasma_frequency_eV": 3.13, "rms_fermi_velocity_1e5_m_per_s": 2.88, "resistivity_times_mean_free_path_1e-16_ohm_m2": 15.7, "lowest_plasma_frequency_eV": 2.06, "highest_plasma_frequency_eV": 3.55, "resistivity_times_mean_free_path_along_best_axis_1e-16_ohm_m2": 12.8, "resistivity_times_mean_free_path_along_worst_axis_1e-16_ohm_m2": 28.7}, "ground_state": {"method": "r²SCAN", "program": "dft", "energy_above_hull_meV_per_atom": 86, "magnetic_order": "antiferromagnetic"}, "notes_on_the_results": {"notes": ["The plasma frequency is 3.55 eV in the ab plane and 2.06 along c, with a root mean square of 3.13. On their own k-mesh, these sums have 0.52 states per eV and atom at the Fermi level.", "The resistivity times λ is 12.8 × 10⁻¹⁶ Ω m² in the ab plane and 28.7 along c, with a harmonic mean of 15.7."]}, "run_times": {"this_property": ["r²SCAN single point with band energies, 5 runs (10 atoms, 768 k-points, spin-polarised): from 14 s (bands at 175 k-points) to 27 s (bands at 320 k-points) on 16 vCPUs (AMD EPYC), summing to 1.8 min.", "BoltzTraP2, band interpolation and Boltzmann transport, 3 runs (10 atoms, 12 bands): from 6 s (72 irreducible k-points) to 9 s (405 irreducible k-points) on 4 vCPUs (AMD EPYC), summing to 21 s.", "Together these used 30 vCPU-minutes."]}}